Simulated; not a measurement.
{"material": "amorphous Al₅₄B₄₆ oxide", "nominal_atomic_percent": {"Al": 21.6, "B": 18.4, "O": 60.0}, "how_its_cells_were_made": "The learned potential PET-MAD-S 1.6 cooled 6 melts of about 100 atoms (starting temperature 3200 to 3500 K) at 89 to 97 K/ps, with its pressure corrected to DFT's, to 45% of their starting temperature, and then to 300 K in a few ps. VASP, in r²SCAN+rVV10 without spin, then relaxed each glass's atoms and volume at 0 K. Springs kept the hot anions from pairing. So fast a quench leaves more disorder than a real glass has, and the composition may really crystallise or unmix.", "cell": "Number 4 of 6. One cell's values scatter about the glass's.", "atoms_in_the_cell": {"Al": 21, "B": 19, "O": 60}, "structure": {"method": "A learned potential's quench, last relaxed in r²SCAN+rVV10 by our DFT code.", "cubic_cell_side_angstrom": 10.55, "positions_angstrom": {"Al": [[2.15, 5.81, 5.07], [9.77, 6.27, 8.69], [9.71, 6.35, 5.58], [5.43, 4.85, 2.03], [9.17, 8.48, 2.41], [8.69, 2.94, 1.58], [0.08, 5.17, 2.82], [7.41, 8.23, 10.06], [3.58, 7.93, 6.33], [1.57, 10.19, 2.28], [7.89, 8.13, 7.02], [2.69, 2.2, 9.28], [6.61, 5.67, 8.54], [4.52, 7.23, 9.35], [4.99, 3.75, 5.16], [1.64, 10.41, 5.32], [5.47, 1.86, 7.83], [3.74, 10.13, 7.83], [8.13, 3.41, 9.09], [10.37, 8.78, 0.15], [0.26, 3.24, 9.53]], "B": [[9.74, 3.06, 6.73], [1.84, 10.41, 10.07], [5.18, 3.62, 9.91], [5.87, 0.08, 10.0], [5.88, 9.34, 5.65], [3.59, 7.02, 1.53], [2.34, 3.5, 3.37], [0.4, 2.08, 2.91], [8.25, 5.68, 2.38], [0.56, 5.91, 0.13], [4.48, 2.41, 3.11], [9.51, 9.2, 4.96], [2.73, 8.26, 3.57], [3.93, 5.24, 7.19], [1.42, 2.45, 6.68], [7.42, 2.55, 6.69], [4.78, 0.9, 5.33], [7.02, 5.78, 5.69], [6.11, 1.75, 1.43]], "O": [[7.03, 2.7, 1.73], [4.37, 1.98, 4.59], [2.35, 9.57, 3.81], [0.64, 9.89, 9.69], [2.87, 8.0, 2.26], [10.41, 6.13, 7.11], [6.17, 9.39, 10.35], [4.07, 8.38, 8.12], [0.38, 5.01, 9.65], [6.26, 6.93, 9.72], [9.14, 6.72, 2.64], [5.21, 3.67, 3.34], [3.52, 7.14, 0.17], [1.93, 1.4, 6.06], [0.24, 9.05, 1.87], [8.54, 7.97, 8.66], [4.69, 5.73, 8.25], [5.07, 1.45, 2.24], [9.17, 8.06, 5.78], [6.98, 5.71, 2.03], [5.85, 5.29, 5.32], [2.77, 4.39, 4.32], [2.76, 7.4, 4.63], [0.92, 5.69, 1.39], [9.03, 4.5, 2.38], [0.47, 5.89, 4.43], [9.17, 3.02, 10.45], [8.34, 5.21, 8.84], [9.75, 1.89, 2.4], [4.41, 2.75, 9.1], [6.95, 9.47, 6.5], [3.02, 6.17, 6.63], [5.51, 10.44, 4.84], [4.44, 0.9, 6.7], [1.5, 2.51, 10.46], [8.78, 9.34, 3.83], [2.34, 10.45, 0.76], [5.27, 0.31, 8.78], [3.13, 2.69, 2.68], [0.08, 7.12, 10.14], [1.17, 1.03, 3.28], [6.23, 1.19, 0.17], [4.84, 4.05, 0.55], [0.34, 3.11, 6.04], [5.12, 8.24, 5.59], [4.03, 4.02, 6.67], [4.26, 6.11, 2.23], [8.21, 5.62, 5.07], [7.35, 2.08, 8.01], [2.68, 9.47, 6.46], [6.17, 2.71, 6.22], [0.93, 3.45, 3.09], [2.66, 0.41, 9.02], [8.64, 8.63, 0.71], [7.05, 6.52, 6.95], [10.54, 9.93, 5.37], [6.38, 4.0, 9.28], [9.69, 3.07, 8.1], [8.55, 2.92, 6.05], [1.73, 2.87, 7.96]]}}, "density": {"method": "The volume that VASP's r²SCAN+rVV10 gave after the learned potential's quench.", "known_error": "It was 4% from the measured density (root mean square) in 45 oxide glasses and dense films.", "g_per_cm3": 2.45}, "thermal_conductivity": {"method": "Calculated by the harmonic theory of Allen and Feldman, in r²SCAN+rVV10 without spin, by our plane-wave PAW DFT code. That relaxed the cell's atoms again at its volume, to 0.003 eV/Å, and found its force constants by perturbation theory, at 500 eV and Γ. They were interpolated to 4×4×4 wavevectors, with the long-ranged forces of the Born charges. A mode's diffusivity sums its couplings to the others by the heat flux, and we gave that sum's delta function a Gaussian's standard deviation of 1.8 meV, which is four spacings of the lower half of the modes. The modes have Bose–Einstein statistics, and the structure is frozen at every temperature. Anharmonicity, the long free paths of sound waves, any electrons' heat and a film's interfaces are left out.", "known_error": "It usually reads low, and it failed its check on films. For about 55 bulk oxide glasses at room temperature, it gave a median 0.8 of the measured value, and 0.65 to 1.1 for eight in ten. About a quarter of those were measured as diffusivities, which we multiplied by our own heat capacities. For 19 oxide and nitride films the median was 0.8 too, but that range was 0.5 to 1.6, and it predicted the changes between one laboratory's films no better than assuming none. In–Zn and In–Ga–Zn oxides read 0.45 to 0.75, and no oxide of Hf or Zr could be checked. Other temperatures are nearly unchecked, and the cold values can be much lower still, as Si₃N₄'s was at 100 K.", "at_300_k_w_per_m_k": 0.847, "along_x_y_and_z_at_300_k_w_per_m_k": [0.89, 0.778, 0.874], "by_temperature_w_per_m_k": {"100 K": 0.381, "150 K": 0.551, "200 K": 0.679, "250 K": 0.775, "300 K": 0.847, "400 K": 0.947, "500 K": 1.01, "600 K": 1.05}}, "dielectric_response": {"method": "Perturbation theory in r²SCAN+rVV10 by our DFT code, on a shifted 2×2×2 mesh, with the ions' part from the harmonic modes at Γ. One soft mode can dominate that part in a cell.", "known_error": "These weren't themselves checked against measurements. In 356 oxide cells both constants were a median 2% above those of a method in VASP, whose static constant erred by about 25% against measured oxides. That one was 1.6 to 1.8 times too high for five of nine films with much La or Zr, and only 0.4 to 0.6 of the four highest measured constants, those of Nb₂O₅, SrTa₂O₆, LaLuO₃ and a bismuth borate.", "electronic_dielectric_constant": 2.43, "static_dielectric_constant": 6.24, "mean_born_charges_e": {"Al": 2.73, "B": 2.17, "O": -1.64}}, "run_times": ["r²SCAN+rVV10 relaxation, perturbation theory with a field and Allen–Feldman sums in our DFT code (100 atoms): 306 s on 16 vCPUs (AMD EPYC)."]}